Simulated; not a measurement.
{"formula": "KCuCl2F", "space_group": "I4/mcm", "property": "altermagnetism and spin splitting", "method": {"name": "r²SCAN+U (U = 3 eV on Cu)", "program": "dft", "known_error": "Its classing of a given order agreed with a second analysis for all 137 antiferromagnets in our tests, so it is as sure as the calculated order and structure."}, "notes": ["In the calculated order, spins are opposed in all of the Cu–Cu pairs at 3.86 Å and in none at 5.12 Å. The real crystal's pattern can be another.", "The remaining notes are on the crystal's structure and ground state.", "In our tests on five chlorides and bromides, the gap in r²SCAN with a U was up to 1.5 eV too narrow. We have tested no fluoride, whose gap may be several eV too narrow.", "r²SCAN+U can choose the wrong magnetic order, or give one to a crystal that really has none."], "values": {"is_altermagnet": false, "largest_spin_moment_within_a_sphere_μB": 0.68, "best_other_order_less_best_altermagnet_meV_per_magnetic_atom": -10}, "structure": {"cell": {"a": 7.246, "c": 7.715}, "sites": [["K", "4a", 0, 0, 0.25], ["Cu", "4d", 0, 0.5, 0], ["Cl", "8h", 0.2212, 0.7212, 0], ["F", "4b", 0, 0.5, 0.25]], "relaxed_in": "r²SCAN+U (U = 3 eV on Cu)", "starting_structure": "a calculated one, made by putting other elements into a structure from the Materials Project or the Crystallography Open Database and relaxing it with the learned potential PET-OMat"}, "ground_state": {"method": "r²SCAN+U", "program": "dft", "energy_above_hull_meV_per_atom": 30, "magnetic_order": "antiferromagnetic"}, "notes_on_the_results": {"notes": ["It isn't an altermagnet, since a translation takes one spin's atoms to the other's, which makes the two spins' bands the same at every k-point. Of the orders that were searched, the best altermagnet lies 10 meV per Cu higher. That compares the best order of each sort on the structure and k-points of the search's rougher runs, and so leaves out what each gains by relaxing."]}}